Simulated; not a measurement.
{"formula": "HgIn2S4", "space_group": "Fd-3m", "property": "relaxed structure and ground state", "method": {"name": "vdW-DF2", "program": "VASP 6.6.1", "in_general": "The crystal is relaxed with density functional theory in VASP, a plane-wave PAW code, using vdW-DF2, a nonlocal van der Waals functional, with spin. DFT starts from a learned potential's guess (PET-MAD or PET-OMat) where that lies near the starting structure, and from the starting structure too where the guess goes far. A few collinear magnetic orders are tried wherever a moment survives, and the relaxation keeps the starting symmetry unless such an order lowers it. All this is at 0 K, for perfectly ordered crystals, without zero-point energy, spin–orbit coupling or a Hubbard U. VASP gives the energies, forces and stresses, and our own optimiser moves the atoms and the cell, with the stress corrected for the finite cutoff."}, "values": {"volume_Å3_per_atom": 26.22, "density_g_per_cm3": 5.05, "formation_energy_eV_per_atom": -0.433, "band_gap_eV": 0.0, "magnetic_order": "none"}, "structure": {"origin_choice": 2, "cell": {"a": 11.366}, "sites": [["Hg", "8a", 0.125, 0.125, 0.125], ["In", "16d", 0.5, 0.5, 0.5], ["S", "32e", 0.261, 0.261, 0.261]], "relaxed_in": "vdW-DF2", "starting_structure": "a measured one from the Crystallography Open Database", "before_relaxation": {"space_group": "Fd-3m", "origin_choice": 2, "cell": {"a": 10.812}, "sites": [["Hg", "8a", 0.125, 0.125, 0.125], ["In", "16d", 0.5, 0.5, 0.5], ["S", "32e", 0.263, 0.263, 0.263]]}}, "measured": ["Measured at an unlisted temperature: a = 10.812 Å (Hahn and Klingler, Zeitschrift für anorganische und allgemeine Chemie, 1950; COD 9012324). The relaxed volume is 16.2% larger. In the measured cell, the relaxed fractional coordinates put every atom within 0.04 Å of its measured place."], "notes_on_the_results": {"notes": ["Relaxed HgIn₂S₄: space group Fd-3m, 14 atoms in the primitive cell, 26.22 Å³ per atom, 5.05 g/cm³", "Neighbours: Hg has 4 S at 2.68 Å [HgS₄ tetrahedron]. In has 6 S at 2.72 Å [InS₆ octahedron, angles 85 to 95°]. S has 1 Hg at 2.68 Å and 3 In at 2.72 Å.", "Formation energy: −0.433 eV per atom, from fcc Hg (space group Fm-3m, not its usual form), tetragonal In (space group I4/mmm) and orthorhombic S₈ (space group Fddd).", "Magnetism: no moments. No lower state came from starting with parallel spins.", "Band gap (vdW-DF2): none, as the valence and conduction bands overlap, by at least 0.16 eV. The density of states at the Fermi level, averaged over about 0.1 eV, is under 0.02 per eV per atom."]}, "run_times": {"this_calculation": ["VASP, vdW-DF2 single point, 4 runs (14 atoms): from 59 s (4×4×4 k-mesh, light settings) to 1.9 min (4×4×4 k-mesh, spin-polarised, light settings) on 16 vCPUs (AMD EPYC), summing to 5.8 min.", "The learned potential PET-OMat, finite-difference Hessian to precondition DFT's relaxation (14 atoms): 9 s on 4 vCPUs (AMD EPYC).", "VASP, vdW-DF2 relaxation (14 atoms, 4×4×4 k-mesh, 3 steps): 3.9 min on 16 vCPUs (AMD EPYC).", "VASP, vdW-DF2 single point with band energies (14 atoms, 5×5×5 k-mesh, bands at 89 k-points): 5.2 min on 16 vCPUs (AMD EPYC).", "Together these used 4.0 vCPU-hours."]}}